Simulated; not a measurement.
{"formula": "Mg2Pb", "space_group": "Fm-3m", "property": "an insulator's band gap by Slater's half-occupation idea, a semilocal stand-in for GW", "method": {"name": "the DFT-1/2 method, starting from the crystal as relaxed in r²SCAN", "program": "VASP 6.6.1; Quantum ESPRESSO 7.5 for the free atoms' tabulated potentials", "run_in": "PBEsol-1/2", "in_general": "Ferreira, Marques and Teles's method (2008) adds to PBEsol the change in an atom's potential on losing half an electron, cut off to give the widest gap. It is self-consistent, without spin–orbit coupling. Against Tran and Blaha's measured gaps (2017), ours average 0.3 eV too wide for 32 semiconductors (at worst 1.0), and too narrow for five wide-gap oxides (0.5), seven wide-gap halides (1.0), and copper(I) oxide and halides (0.9). Quantum ESPRESSO's atomic code gives that change in the potential, and VASP the levels. Our own scripts trim the change, add it to the PAW data, choose the shells and radii, and find the band edges.", "caveats": ["Its base functional and its rule for d shells were kept here partly because the alternatives overshot measured gaps further, and this crystal may have been among those compared."]}, "values": {"band_gap_in_PBEsol-1/2_in_eV": 0.98, "excess_of_the_least_direct_gap_over_the_band_gap_in_PBEsol-1/2_in_eV": 0.11}, "structure": {"cell": {"a": 6.828}, "sites": [["Mg", "8c", 0.25, 0.25, 0.25], ["Pb", "4a", 0, 0, 0]], "relaxed_in": "r²SCAN", "starting_structure": "a measured one from the Crystallography Open Database"}, "notes_on_the_results": {"notes": ["Band gap in PBEsol-1/2, by VASP, on the structure that r²SCAN gave: 0.98 eV, indirect, from Γ to X. The least direct gap is 1.08 eV, at Γ.", "In plain PBEsol, the valence top's projection on the atoms' orbitals is 95% Pb p. Half an electron was taken from Pb 6p.", "The radius was scanned on a coarser k-mesh, where plain PBEsol gives no gap, and its bands overlap by at least 0.11 eV. With Pb 6p's potential cut off at 2.09, 2.44 and 2.86 Å, the gap is 0.79, 0.94 and 0.61 eV, so 2.37 Å was taken, at the peak of a curve through those.", "With the correction, the projection is 95% Pb p at the valence top, and 79% Mg s and 19% Pb d at the conduction bottom. Only 31% of the bottom projects on the atoms' orbitals, so much of it lies outside their spheres, which those shares don't show.", "Band gap in r²SCAN itself, by our DFT code in the ground state: 0.26 eV, indirect, from Γ to X."]}, "run_times": {"this_calculation": ["VASP, PBEsol-1/2 ground state and band-edge search, with the coarser runs that choose the correction (3 atoms, 6×6×6 k-mesh): 70 s on 16 vCPUs (AMD EPYC)."]}}